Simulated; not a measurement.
{"step": "CHCHCHCHC* + O* → CHCCHCHC* + OH*", "face": "Ru(10-11)", "about": "Part of a network of reactions for the thermal atomic layer deposition of Ru on itself. The slab was cut from the crystal at rev-vdW-DF2's lattice (a = 2.711, c = 4.276 Å), and is 6.5 Å thick, with its lowest 50% of atoms held. In rev-vdW-DF2 its surface energy is 10% above that of the lowest face that was tried, (0001). In rev-vdW-DF2's tests of this slab with Cl, CO and an adatom, a finer k-mesh than the energies' moved an energy of adsorption by up to 0.02 eV (1.0%), a wider cell (where the site was the same) by 0.008 eV (0.4%), and more held layers by 0.09 eV (4.8%), where the percentages are of those energies' mean size.", "method": "Plane-wave PAW DFT in our DFT code. rev-vdW-DF2 made the structures and vibrations, from starts that learned potentials proposed, and r²SCAN+rVV10, optB88-vdW and RPBE are single points on those structures. optB88-vdW is close kin to rev-vdW-DF2, so their agreement shows little, and RPBE has no dispersion, so it binds large fragments too weakly. A star marks what is adsorbed. Each fragment is alone in its cell on a clean face, where a film that grows is crowded and rough. Energies are electronic, with no zero-point energy unless they say so. The slab is Ru56, with its lowest 28 atoms held, in a cell of 0.93 nm² by 22.5 Å, with a dipole correction. Its k-mesh is 2×2 shifted for structures and 3×3 for energies, which are extrapolated from a Gaussian smearing of 0.2 eV. Each energy had a search for lower electronic states. rev-vdW-DF2's also tested for a magnet, and the other methods have spin only where it found one. Wavenumbers are with the slab held still, so by the reduced mass the stretch of a bond to one of its atoms is too low, by up to about half where that atom is much the lighter. Reactants and products are each at their lowest found, and apart, from runs that aren't among those timed here. Atoms count as bonded within 1.22 times the sum of their covalent radii plus 0.1 Å, and hollows of different stacking aren't told apart.", "search": "The learned potential PET-MAD began 18 scans and 40 guesses with the bonds half made, and refined the lowest, which it also tried at 24 other places. Another learned potential climbed from 32 copies of the lowest tops. DFT tried 3 of the lowest paths, and a lower one may exist. Moves between sites and conformers are taken to be faster than the step. One calculator jumped between all these structures, which is the likely cause of any warning on its trajectory's energy.", "known_errors": ["Against 15 barriers of small molecules on Ru, Rh, Ir and NiAl, derived from measurements (three are those of functionals that match molecular beams, one of them RPBE), the mean absolute error was 0.41 eV (46% of the mean size) in rev-vdW-DF2, 0.50 (55%) in r²SCAN+rVV10, 0.35 (39%) in optB88-vdW and 0.16 (18%) in RPBE. On average rev-vdW-DF2 put the 7 from the gas 0.56 eV (77%) too low, the 5 splittings on the surface 0.29 eV (31%) too low and the 3 recombinations 0.28 eV (22%) too high. In rev-vdW-DF2, 29 differences between them of over 0.2 eV (0.87 on average) were 58% off, and 86% had the right sign. So rev-vdW-DF2 missed our pass mark (0.2 eV and 25%, with differences under 50% off and 85% right in sign). RPBE met it. Trends between faces are barely tested. No measured case had a halogen, a precursor or a large ligand, or was on Mo or a silicide.", "A random 162 steps were searched again on PET-MAD alone, about three times as hard and from another seed. In rev-vdW-DF2 its top was over 0.1 eV lower (about 14% of a typical barrier) in 24, and that much higher in 11. Only 10 of the lower ones were converged saddles that lead to the products, and those were at most 0.5 eV lower.", "As a test of the program alone, VASP made r²SCAN+rVV10 single points on the same structures for 1099 steps of smaller fragments without spin. Its barriers differed from our DFT code's by a mean 0.004 eV (0.6% of their mean size), and by at most 0.03."], "outcome": "The top is a saddle that was converged on DFT's forces, with a negative curvature along its mode. DFT relaxations from its two sides gave the structures before and after it. Those could stop at 0.05 eV/Å, so either may be a shelf and no true minimum.", "top_above_the_reactants_eV": {"rev-vdW-DF2": 1.7, "r²SCAN+rVV10": 1.86, "optB88-vdW": 1.73, "RPBE": 1.74, "range": "0.16 eV, 9% of their mean size (0.16 eV without RPBE)"}, "reaction_energy_eV": {"rev-vdW-DF2": 0.5, "r²SCAN+rVV10": 0.51, "optB88-vdW": 0.48, "RPBE": 0.5, "range": "0.03 eV, 6% of their mean size (0.03 eV without RPBE)", "signs": "agree"}, "rates": {"about": "By transition-state theory, at kT/h over the highest in free energy of the top and the two sides, with no tunnelling, diffusion or count of equivalent paths. Where two fragments meet, a constant is per site, and is to be multiplied by both coverages. The adsorbate's atoms vibrate harmonically on a rigid slab, with imaginary modes and those under 50 cm⁻¹ raised to that, which understates the entropy of what is loosely bound.", "°C": [200, 300, 400], "forward": {"rev-vdW-DF2_zero_point_change_to_the_top_eV": -0.18, "rev-vdW-DF2_prefactor_over_the_top_at_300_°C_per_s": "1.2e+13", "log10_rate_constant_per_s": {"rev-vdW-DF2": [-3.2, -0.3, 1.8], "r²SCAN+rVV10": [-4.9, -1.7, 0.6], "optB88-vdW": [-3.6, -0.6, 1.5], "RPBE": [-3.6, -0.7, 1.5], "range": [1.7, 1.4, 1.2], "range_without_RPBE": [1.7, 1.4, 1.2]}}, "backward": {"rev-vdW-DF2_zero_point_change_to_the_top_eV": -0.16, "rev-vdW-DF2_prefactor_over_the_top_at_300_°C_per_s": "4.9e+12", "log10_rate_constant_per_s": {"rev-vdW-DF2": [1.5, 3.5, 4.9], "r²SCAN+rVV10": [0.1, 2.3, 3.9], "optB88-vdW": [1.0, 3.1, 4.5], "RPBE": [1.2, 3.2, 4.7], "range": [1.4, 1.2, 1.0], "range_without_RPBE": [1.4, 1.2, 1.0]}}}, "in_rev-vdW-DF2": {"apart": {"CHCHCHCHC*": "C to 4 Ru; C to 1 Ru (×3); C to 3 Ru", "O*": "O to 3 Ru", "CHCCHCHC*": "C to 4 Ru; C to 1 Ru (×2); C to 2 Ru (×2)", "OH*": "O to 3 Ru"}, "along_the_path": {"before": {"eV_against_the_top_on_the_structures_mesh": -0.73, "parting_C6–H7_Å": 1.16, "forming_H7–O10_Å": 2.49, "bonded": "C to 4 Ru; C to 1 Ru (×2); C to 2 Ru (×2); H to 1 Ru; O to 2 Ru"}, "top": {"eV_against_the_top_on_the_structures_mesh": 0.0, "parting_C6–H7_Å": 1.46, "forming_H7–O10_Å": 1.4, "bonded": "C to 4 Ru; C to 1 Ru (×2); C to 2 Ru (×2); O to 2 Ru"}, "after": {"eV_against_the_top_on_the_structures_mesh": -1.1, "parting_C6–H7_Å": 2.58, "forming_H7–O10_Å": 0.98, "bonded": "C to 4 Ru; C to 1 Ru (×2); C to 2 Ru (×2); O to 2 Ru"}}, "at_the_top": {"bonds_to_the_slab_Å": {"C1–Ru(s)": [2.09, 2.12, 2.15, 2.28], "C2–Ru(s)": [2.24], "C4–Ru(s)": [2.42], "C6–Ru(s)": [2.11, 2.22], "C8–Ru(s)": [2.1, 2.1], "O10–Ru(s)": [1.97, 2.02]}, "own_bonds_Å": {"C1–C2": 1.45, "C2–C4": 1.43, "C4–C6": 1.48, "C6–C8": 1.46}, "bader_charge_e": -1.74, "bader_charges_e": {"C1": -0.56, "C2": -0.07, "C4": -0.07, "C6": -0.35, "C8": -0.33, "O10": -0.89}, "work_function_eV": {"clean": 5.2, "with_it": 4.67}, "d_band_centre_of_the_bonded_atoms_when_clean_eV": -1.38, "largest_move_of_a_slab_atom_Å": 0.14, "wavenumbers_cm-1": "1608i 180 196 255 293 313 335 359 379 437 454 503 513 554 671 727 777 839 868 937 1018 1041 1106 1121 1199 1311 1333 3007 3039 3057", "structure_Å": "C1 0.00 0.00 0.94; C2 -0.65 -0.61 2.07; H3 -0.12 -1.27 2.77; C4 -2.07 -0.46 2.18; H5 -2.62 -1.11 2.87; C6 -2.79 0.64 1.50; H7 -4.25 0.72 1.43; C8 -2.59 2.08 1.50; H9 -2.31 2.65 2.40; O10 -5.56 1.19 1.36; Ru(s) 1.34 -1.42 -0.24; Ru(s) 1.27 1.23 -0.25; Ru(s) -1.32 -1.49 0.12; Ru(s) -1.31 1.34 0.02; Ru(s) -3.55 -0.08 -0.33; Ru(s) -3.54 2.66 -0.28; Ru(s) -6.17 -0.16 0.07; Ru(s) -6.19 2.63 0.10"}}, "run_times": ["a search for a fragment's poses with the learned potential PET-MAD (65 atoms): 581 s on 16 vCPUs (Intel Xeon).", "a search for a step's saddles with the learned potential PET-MAD (66 atoms): 929 s on 16 vCPUs (Intel Xeon).", "rev-vdW-DF2 search for a saddle and its ends in our DFT code, with the learned potential PET-MAD choosing the steps (66 atoms): 806 s on 16 vCPUs (Intel Xeon).", "rev-vdW-DF2 relaxation of a slab in our DFT code (56 atoms): 27 s on 16 vCPUs (AMD EPYC).", "rev-vdW-DF2 single point on a slab in our DFT code, with a search for lower electronic states, 3 runs (56 to 66 atoms): 19 to 347 s each on 16 vCPUs (AMD EPYC, Intel Xeon).", "r²SCAN+rVV10 single point on a slab in our DFT code, with a search for lower electronic states, 2 runs (56 to 66 atoms): 134 to 402 s each on 16 vCPUs (AMD EPYC, Intel Xeon).", "optB88-vdW single point on a slab in our DFT code, with a search for lower electronic states, 2 runs (56 to 66 atoms): 45 to 56 s each on 16 vCPUs (AMD EPYC).", "RPBE single point on a slab in our DFT code, with a search for lower electronic states, 2 runs (56 to 66 atoms): 65 to 85 s each on 16 vCPUs (Intel Xeon).", "searches for saddles and their ends with a learned potential, and not DFT (66 atoms): 16 s on one shared H100.", "rev-vdW-DF2 force constants of an adsorbate by finite differences in our DFT code, 2 runs (66 atoms): 564 to 958 s each on 16 vCPUs (Intel Xeon)."]}